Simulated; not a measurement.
{"formula": "CuAu2GeSe4", "space_group": "I-4", "property": "Bader charges", "method": {"name": "r²SCAN, with Bader's analysis of the density", "program": "our DFT code", "known_error": "In our tests on over 100 crystals, our DFT code's and VASP's mean charges of an element differed by 0.01 e in the median, and by about 0.3 e at most, in perchlorates, where our DFT code's match a calculation with all the electrons."}, "notes": ["A Bader charge is not an oxidation state: in a salt it's usually smaller, and in an alloy it also counts how the atoms share the space.", "Our own script averages the atoms' charges, and gives any maximum of the density on a bond between two like atoms of a non-metal or metalloid to those atoms.", "Electrons between the atoms, as in an electride, count as an atom's unless the density has a maximum there.", "The values leave out spin–orbit coupling."], "structure": {"cell": {"a": 5.829, "c": 11.142}, "sites": [["Cu", "2a", 0, 0, 0], ["Au", "2b", 0, 0, 0.5], ["Au", "2c", 0, 0.5, 0.25], ["Ge", "2d", 0, 0.5, 0.75], ["Se", "8g", 0.2239, 0.2486, 0.8768]], "relaxed_in": "r²SCAN", "starting_structure": "a calculated one from the Alexandria database"}, "values": {"mean_charges_e": {"Cu": 0.46, "Au": 0.07, "Ge": 0.93, "Se": -0.38}, "mean_basin_volumes_Å3": {"Cu": 14.9, "Au": 25.9, "Ge": 17.0, "Se": 26.4}}, "ground_state": {"method": "r²SCAN", "program": "our DFT code", "energy_above_hull_meV_per_atom": 103, "magnetic_order": "none"}, "run_times": {"this_property": ["Our DFT code, r²SCAN single point with Bader charges (8 atoms, 432 k-points): 44 s on 4 vCPUs (AMD EPYC)."]}}